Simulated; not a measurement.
{"formula": "Ag2TeSe2S", "space_group": "Cc", "property": "relaxed structure and formation energy", "method": {"name": "r²SCAN+rVV10", "program": "dft", "known_error": "On compounds with a large volume per atom in our tests, it missed measured formation enthalpies by 0.06 eV per atom and volumes by 1.7% on average. Its competing phases and elements may have used any of our builds. Put on one zero, their energies agreed within 0.13 meV per atom in nine of ten, but about one magnetic run in fifty ended in another state."}, "notes": ["The values with spin–orbit coupling rest on a further run, with no atom moved. All the others leave it out.", "The hull is built from a list of measured and predicted phases of these elements, in the same method. Most of those were relaxed by a learned potential and then loosely by DFT, which in a few left the potential's cell as it was.", "In our tests the cohesive energies of 22 transition metals missed by 0.4 eV per atom on average, and a compound carries its elements' errors in proportion.", "A label such as Ag1 counts that element's sites, in the structure's order.", "Our list of phases has no other structure of this formula, so none was compared.", "r²SCAN+rVV10 puts Cu's and Ag's filled d levels too high, so such a compound's gap is typically 0.6 to 1.1 eV too narrow, and can close."], "caution": "Some of these results are doubtful; see the notes after them.", "structure": {"cell": {"a": 6.983, "b": 11.809, "c": 7.485, "beta": 113.1}, "sites": [["Ag", "4a", 0, 0.0753, 0], ["Ag", "4a", 0.0238, 0.2635, 0.5099], ["Te", "4a", 0.4996, 0.0958, 0.4971], ["Se", "4a", 0.2488, 0.3889, 0.8168], ["Se", "4a", 0.2507, 0.0569, 0.7851], ["S", "4a", 0.2896, 0.2554, 0.3453]], "relaxed_in": "r²SCAN+rVV10", "before_relaxation": {"source": "a calculated one from the Open Quantum Materials Database", "space_group": "Cc", "cell": {"a": 7.163, "b": 11.957, "c": 8.159, "beta": 115.82}, "sites": [["Ag", "4a", 0, 0.0564, 0], ["Ag", "4a", 0.0123, 0.2782, 0.5395], ["Te", "4a", 0.4865, 0.1084, 0.5232], ["Se", "4a", 0.2297, 0.3754, 0.8632], ["Se", "4a", 0.2416, 0.0455, 0.8196], ["S", "4a", 0.2767, 0.2709, 0.4013]]}}, "values": {"formation_energy_eV_per_atom": -0.078, "energy_above_hull_meV_per_atom": 3, "cohesive_energy_eV_per_atom": 2.97, "band_gap_eV": 0.74, "gap_is_direct": true, "least_direct_gap_eV": 0.74, "density_g_per_cm3": 6.24, "volume_Å3_per_atom": 23.66, "magnetic_order": "none", "formation_energy_with_spin_orbit_eV_per_atom": -0.072, "band_gap_with_spin_orbit_eV": 0.71, "least_direct_gap_with_spin_orbit_eV": 0.71, "dimensions_of_bonding": 3, "is_polar": true, "nearest_neighbours_Å": {"Te–S": 2.39, "Ag–S": 2.48, "Te–Se": 2.57}, "neighbours": {"Ag1": "2 S at 2.48 and 3.35 Å and 4 Se (1 at 2.67, 2 at 2.81 and 1 at 3.48 Å) [AgS₂Se₄ octahedron, uneven bonds, angles 73 to 105°]", "Ag2": "1 S at 2.60 Å and 4 Se at 2.61 to 3.18 Å [AgSSe₄ square pyramid]", "Te": "1 S at 2.39 Å and 2 Se at 2.57 and 2.59 Å [TeSSe₂ trigonal pyramid]", "Se1": "1 Te at 2.59 Å and 4 Ag (3 at 2.61 to 2.81 and 1 at 3.48 Å)", "Se2": "1 Te at 2.57 Å and 4 Ag at 2.67 to 3.18 Å", "S": "1 Te at 2.39 Å and 3 Ag (1 at 2.48, 1 at 2.60 and 1 at 3.35 Å)"}, "shortest_distances_of_other_pairs_Å": {"Ag–Ag": 3.86, "Ag–Te": 3.88}, "lowest_mixture_of_other_formulas": [{"formula": "AgSe2", "space_group": "Pa-3", "share_of_atoms": 0.333, "formation_energy_eV_per_atom": -0.088, "structure_is_by_analogy": true}, {"formula": "Ag2TeS3", "space_group": "Cc", "share_of_atoms": 0.333, "formation_energy_eV_per_atom": -0.085, "structure_is_from": "the Materials Project"}, {"formula": "Ag2Se", "space_group": "P2_12_12_1", "share_of_atoms": 0.167, "formation_energy_eV_per_atom": -0.125, "structure_is_from": "the Materials Project"}, {"formula": "Te2Se", "space_group": "C2", "share_of_atoms": 0.167, "formation_energy_eV_per_atom": -0.019, "structure_is_from": "our own calculations"}], "energy_above_that_mixture_meV_per_atom": 3}, "notes_on_the_results": {"notes": ["DFT reaches this structure both by itself and after a learned potential has taken the relaxation's first steps. No distortion of lower symmetry was looked for, except any that an order of spins or orbitals brings, so the crystal may be unstable against one.", "The crystal's relaxation moved far from the starting structure.", "Through its 4 Se and 2 S, Ag1 shares edges with 5 Ag and 1 Te, and corners with 6 Ag (Ag–Se/S–Ag 92 to 165°) and 4 Te. Through its 4 Se and 1 S, Ag2 shares edges with 5 Ag, and corners with 4 Ag (Ag–Se–Ag 92 to 165°) and 5 Te. Through its 2 Se and 1 S, Te shares an edge with 1 Ag, and corners with 9 Ag.", "The formation energy is relative to fcc Ag, trigonal Te, trigonal Se and orthorhombic S₈.", "No moments survive from a start with parallel spins.", "The band gap is direct, at Γ."]}, "run_times": {"relaxation_and_ground_state": ["The learned potential PET-MAD, first guess at the structure, which DFT may not use (12 atoms): 13 s on 4 vCPUs (AMD EPYC).", "r²SCAN+rVV10 single point, 3 runs (12 atoms): from 22 s (48 k-points) to 27 s (32 k-points, spin-polarised) on 4 vCPUs (AMD EPYC), summing to 75 s.", "r²SCAN+rVV10 single point, 3 runs (12 atoms): from 14 s (135 k-points) to 20 s (192 k-points) on 16 vCPUs (AMD EPYC), summing to 53 s.", "r²SCAN+rVV10 relaxation, 4 runs (12 atoms): from 13 s (32 k-points, 2 steps) to 22 s (84 k-points, 5 steps) on 16 vCPUs (AMD EPYC), summing to 71 s.", "r²SCAN+rVV10 single point with band energies (12 atoms, 84 k-points, bands at 150 k-points): 28 s on 16 vCPUs (AMD EPYC).", "r²SCAN+rVV10 single point with band energies (12 atoms, 84 k-points, bands at 5 k-points): 36 s on 4 vCPUs (AMD EPYC).", "r²SCAN+rVV10+SOC single point with band energies (12 atoms, 48 k-points, bands at 11 k-points): 64 s on 16 vCPUs (AMD EPYC).", "Together these used 66 vCPU-minutes."]}}